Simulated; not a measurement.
{"formula": "Cs3RbRu2O8", "space_group": "P-3m1", "property": "magnetic ground state among collinear orders", "method": {"name": "r²SCAN", "program": "dft", "known_error": "On insulators without a U in our tests, it told rightly whether a magnet has a net moment or is an antiferromagnet in 124 of 135, missed measured ordered moments by 0.4 μB on average, and gave an order to 9 of 22 that really have none. Its competing phases and elements may have used any of our builds. Put on one zero, their energies agreed within 0.13 meV per atom in nine of ten, but about one magnetic run in fifty ended in another state."}, "notes": ["The moments are spins alone, and a site's is that within a sphere whose radius is about 0.4 of its atom's shortest bond. That holds only a third to three quarters of a 4d or 5d ion's spin.", "A label such as O1 counts that element's sites, in the structure's order."], "caution": "Some of these results are doubtful; see the notes after them.", "structure": {"cell": {"a": 6.5, "c": 8.474}, "sites": [["Cs", "1a", 0, 0, 0], ["Cs", "2d", "1/3", "2/3", 0.3394], ["Rb", "1b", 0, 0, 0.5], ["Ru", "2d", "1/3", "2/3", 0.793], ["O", "2d", "1/3", "2/3", 0.9991], ["O", "6i", 0.1874, 0.8126, 0.712]], "relaxed_in": "r²SCAN", "starting_structure": "a calculated one from the Alexandria database"}, "values": {"magnetic_order": "antiferromagnetic", "kind_of_order_is_decided_in_this_method": true, "net_moment_μB_per_formula_unit": 0.0, "site_moments_μB": {"Ru": [0.79, -0.79], "O1": [0.16, -0.16], "O2": [0.18, -0.18]}, "list_of_orders": [{"order": "the ground state's order (spins opposed in 2/3 of the Ru–Ru pairs at 5.14 Å and 1/3 at 6.22 Å)", "energy_meV_per_magnetic_atom": -2.4}, {"order": "spins opposed in 1/3 of the Ru–Ru pairs at 5.14 Å and 2/3 at 6.22 Å", "energy_meV_per_magnetic_atom": -2.3}, {"order": "spins opposed in 2/3 of the Ru–Ru pairs at 5.14 Å and 2/3 at 6.22 Å", "energy_meV_per_magnetic_atom": -2.3}, {"order": "spins opposed in 1/3 of the Ru–Ru pairs at 5.14 Å and 1/3 at 6.22 Å", "energy_meV_per_magnetic_atom": -2.2}, {"order": "spins opposed in all of the Ru–Ru pairs at 5.14 Å and all at 6.22 Å", "energy_meV_per_magnetic_atom": -1.4}, {"order": "parallel spins", "energy_meV_per_magnetic_atom": 0}]}, "ground_state": {"method": "r²SCAN", "program": "dft", "energy_above_hull_meV_per_atom": 3}, "notes_on_the_results": {"notes": ["By their coarse meshes of k-points, the list's energies can be several meV off.", "Spins are opposed in 2/3 of the Ru–Ru pairs at 5.14 Å and in 1/3 at 6.22 Å. The spins form (101) layers 1.2 to 3.5 Å apart, two up and two down.", "This is the lowest state found from nine collinear starts. The list's distances and energies, per Ru, are from rougher runs with fewer k-points, on the structure relaxed from parallel spins. With the full k-points, and relaxed only where that promised a gain, this state lies 2.4 meV per Ru below parallel spins. Relaxing this order promised next to no gain, so its structure is the one to which the parallel start relaxed. The list leaves out further states, from −1.0 up.", "Without a U, the gap in r²SCAN of a compound with moments on an open d shell can be several times too narrow.", "The ground state leaves out spin–orbit coupling, which is strong on Ru, and can change or remove the moments, and with them the order and any gap."]}}